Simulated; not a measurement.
{"series": "Capture at the levels of Cr_Ga in zinc-blende GaP", "what_changes": "the charge", "about": "These values are gathered from the members' own records, and the series may have further members that aren't given here. A pair of members is compared in the methods that have both. The methods disagree on it if two put it in opposite orders, each by more than any stated margin, and it's otherwise too close to tell if one is within that margin. Signs are counted likewise. A percentage is null where the mean size is within the margin. Agreement between methods doesn't show that they're right.", "quantities": [{"quantity": "the level above the valence band, in eV", "methods_and_checks": ["DFT, in supercells of 120 to 224 sites, with the screened hybrid HSE06, r²SCAN with 1/ε∞ of exact exchange (DD-r²SCAN), the middle-range hybrid HISS and plain r²SCAN. Each has its own band edges and its own curves, along the line between the two charges' minima. A small v is a vacancy. HSE06's levels passed their lab check, missing 55 measured ones, mostly in Si, Ge and GaN, by 0.13 eV on average (10% of the gap), while HISS's and r²SCAN's failed it. HSE06's differences within a host missed by 0.14 eV, nearly their own mean size, its only three in oxides were about 0.4 eV too shallow, and no gate oxide or silicon nitride was checked."], "members": [{"member": "(+1/0)", "note": "Its own record has further notes.", "HSE06": 0.26, "DD-r²SCAN": 0.37, "HISS": 0.19, "r²SCAN": 0.31}, {"member": "(0/-1)", "HSE06": 0.96, "DD-r²SCAN": 1.08, "HISS": 0.92, "r²SCAN": 0.95}, {"member": "(-1/-2)", "HSE06": 1.95, "DD-r²SCAN": 1.94, "HISS": 2.29, "r²SCAN": 1.61}], "agreement": {"margin": 0.03, "all methods": {"on_each_member's_sign": {"agree": 3, "disagree": 0}, "on_each_pair's_order": {"agree": 3, "disagree": 0}}, "DD-r²SCAN against HSE06": {"on_each_member's_sign": {"agree": 3, "disagree": 0}, "on_each_pair's_order": {"agree": 3, "disagree": 0}, "mean_difference": 0.0733, "mean_absolute_difference_as_percent_of_the_mean_size": 7.6, "mean_absolute_difference_in_changes_between_members_as_percent_of_their_mean_size": 7.7}, "HISS against HSE06": {"on_each_member's_sign": {"agree": 3, "disagree": 0}, "on_each_pair's_order": {"agree": 3, "disagree": 0}, "mean_difference": 0.0767, "mean_absolute_difference_as_percent_of_the_mean_size": 14.2, "mean_absolute_difference_in_changes_between_members_as_percent_of_their_mean_size": 24.3}, "r²SCAN against HSE06": {"on_each_member's_sign": {"agree": 3, "disagree": 0}, "on_each_pair's_order": {"agree": 3, "disagree": 0}, "mean_difference": -0.1, "mean_absolute_difference_as_percent_of_the_mean_size": 12.6, "mean_absolute_difference_in_changes_between_members_as_percent_of_their_mean_size": 23.1}}}, {"quantity": "the mean of the two charges' relaxation energies, in eV", "methods_and_checks": ["DFT, in supercells of 120 to 224 sites, with the screened hybrid HSE06, r²SCAN with 1/ε∞ of exact exchange (DD-r²SCAN), the middle-range hybrid HISS and plain r²SCAN. Each has its own band edges and its own curves, along the line between the two charges' minima. A small v is a vacancy. These missed their lab check: 20 in HSE06, mostly in GaN, were too large by 0.17 eV on average (53% of their mean), as an offset and not a factor, though changes within a host were good to 28%."], "members": [{"member": "(+1/0)", "note": "Its own record has further notes.", "HSE06": 0.2, "DD-r²SCAN": 0.2, "HISS": 0.19, "r²SCAN": 0.19}, {"member": "(0/-1)", "HSE06": 0.19, "DD-r²SCAN": 0.17, "HISS": 0.2, "r²SCAN": 0.15}, {"member": "(-1/-2)", "HSE06": 0.13, "DD-r²SCAN": 0.12, "HISS": 0.13, "r²SCAN": 0.11}], "agreement": {"margin": 0.03, "all methods": {"on_each_member's_sign": {"agree": 3, "disagree": 0}, "on_each_pair's_order": {"disagree": 0}}, "DD-r²SCAN against HSE06": {"on_each_member's_sign": {"agree": 3, "disagree": 0}, "on_each_pair's_order": {"disagree": 0}, "mean_difference": -0.01, "mean_absolute_difference_as_percent_of_the_mean_size": 5.8, "mean_absolute_difference_in_changes_between_members_as_percent_of_their_mean_size": 28.6}, "HISS against HSE06": {"on_each_member's_sign": {"agree": 3, "disagree": 0}, "on_each_pair's_order": {"disagree": 0}, "mean_difference": 0.0, "mean_absolute_difference_as_percent_of_the_mean_size": 3.8, "mean_absolute_difference_in_changes_between_members_as_percent_of_their_mean_size": 28.6}, "r²SCAN against HSE06": {"on_each_member's_sign": {"agree": 3, "disagree": 0}, "on_each_pair's_order": {"disagree": 0}, "mean_difference": -0.0233, "mean_absolute_difference_as_percent_of_the_mean_size": 13.5, "mean_absolute_difference_in_changes_between_members_as_percent_of_their_mean_size": 42.9}}}, {"quantity": "the classical barrier to capturing an electron, in eV, where the level is in the gap and the curves give one under 2.5", "methods_and_checks": ["DFT, in supercells of 120 to 224 sites, with the screened hybrid HSE06, r²SCAN with 1/ε∞ of exact exchange (DD-r²SCAN), the middle-range hybrid HISS and plain r²SCAN. Each has its own band edges and its own curves, along the line between the two charges' minima. A small v is a vacancy. These missed their lab check: half of 16 in HSE06 were 0.12 to 2.3 eV where the measured activation energy is under 0.09, so a high one doesn't show that the real capture is slow."], "members": [{"member": "(+1/0)", "note": "Its own record has further notes. HSE06's is over 2.5. r²SCAN's rests on an extended curve."}, {"member": "(0/-1)", "note": "HSE06's, DD-r²SCAN's and r²SCAN's rest on an extended curve."}, {"member": "(-1/-2)", "HSE06": 0.06, "HISS": 0.03, "r²SCAN": 0.04}]}, {"quantity": "the classical barrier to capturing a hole, in eV, where the level is in the gap and the curves give one under 2.5", "methods_and_checks": ["DFT, in supercells of 120 to 224 sites, with the screened hybrid HSE06, r²SCAN with 1/ε∞ of exact exchange (DD-r²SCAN), the middle-range hybrid HISS and plain r²SCAN. Each has its own band edges and its own curves, along the line between the two charges' minima. A small v is a vacancy. These missed their lab check: half of 16 in HSE06 were 0.12 to 2.3 eV where the measured activation energy is under 0.09, so a high one doesn't show that the real capture is slow."], "members": [{"member": "(+1/0)", "note": "Its own record has further notes. HSE06's rests on an extended curve.", "HSE06": 0.0, "DD-r²SCAN": 0.05, "HISS": 0.0, "r²SCAN": 0.03}, {"member": "(0/-1)", "note": "HSE06's, DD-r²SCAN's, HISS's and r²SCAN's rest on an extended curve."}, {"member": "(-1/-2)", "note": "HSE06's is over 2.5."}]}]}